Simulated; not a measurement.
{"formula": "Pd2InGe", "space_group": "P2_1/m", "property": "electric field gradients and quadrupole couplings", "method": {"name": "r²SCAN", "program": "our DFT code", "known_error": "In our tests on 74 crystals, 83 quadrupole couplings of various elements lay typically 10% from the measured ones, and within 25% four times in five, though small ones can be far off."}, "notes": ["The gradients are for atoms at rest. Vzz is the tensor's principal value of largest size. A coupling is the size of eQVzz/h, for the isotope's tabulated quadrupole moment Q (Stone, IAEA, INDC(NDS)-0833, 2021).", "Spin–orbit coupling is left out, which can move the gradients at and beside In. In our tests it moved some heavy elements' by next to nothing, and Bi's in Bi₂Se₃ by over half.", "The gradient at Pd is what is left of large parts that cancel. In our repeats of gradients over 0.3 × 10²¹ V/m² that passed our other checks, our DFT code's and VASP's sizes differed by over a quarter at 3 of 36 sites of Pd and 12 of 55 of Pt."], "caution": "Some of these results are doubtful; see the notes after them.", "values": {"sites": {"Pd": {"Vzz_1e21_V_per_m2": -7.35, "asymmetry": 0.2, "isotope": "105Pd", "quadrupole_coupling_size_MHz": 117, "highest_NQR_line_MHz": 34.9}, "In": {"Vzz_1e21_V_per_m2": 8.27, "asymmetry": 0.41, "Vzz_axis": "along b", "isotope": "115In", "quadrupole_coupling_size_MHz": 154, "highest_NQR_line_MHz": 25.4}, "Ge": {"Vzz_1e21_V_per_m2": -7.42, "asymmetry": 0.38, "isotope": "73Ge", "quadrupole_coupling_size_MHz": 35.1, "highest_NQR_line_MHz": 5.79}}}, "structure": {"cell": {"a": 3.991, "b": 5.546, "c": 6.603, "beta": 95.73}, "sites": [["Pd", "4f", 0.2142, 0.0009, 0.2088], ["In", "2e", 0.2506, 0.25, 0.5792], ["Ge", "2e", 0.6988, 0.25, 0.1034]], "relaxed_in": "r²SCAN", "starting_structure": "a calculated one from the Alexandria database"}, "ground_state": {"method": "r²SCAN", "program": "our DFT code", "energy_above_hull_meV_per_atom": 53, "magnetic_order": "none"}, "notes_on_the_results": {"notes": ["By Löwdin's projections, In's p orbital along the axis of Vzz holds 0.57 electrons, and the two across it 0.67 each on average. These counts move charge from anions to cations, so they compare only between sites with like neighbours, and to about 0.03 electron. In our tests an imbalance of under 0.2 electron followed the gradient poorly.", "At Pd and Ge, a coarser mesh of k-points may change the gradient by up to a quarter, or by 0.04 × 10²¹ V/m² where it is small."]}, "run_times": {"this_property": ["Our DFT code, r²SCAN single point with electric field gradients, 2 runs (8 atoms): 12 s (1,280 k-points) and 31 s (2,700 k-points) on 16 vCPUs (AMD EPYC).", "Our DFT code, r²SCAN single point (8 atoms, 600 k-points): 14 s on 16 vCPUs (AMD EPYC).", "Together these used 15 vCPU-minutes."]}}